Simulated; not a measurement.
{"formula": "Rb2PdI6", "space_group": "Fm-3m", "property": "surface energy and work function", "of": {"face": "(1 1 1)", "termination": "RbI3, with Pd at 1.57 Å beneath it as cut"}, "method": {"name": "r²SCAN+rVV10 on a slab", "program": "dft", "known_error": "In our r²SCAN tests, work functions were 0.2 eV too low on average and up to 0.7 (37 faces of 16 crystals), and five elements' mean surface energies within 21% of measurement; compounds' are untested."}, "notes": ["The surface stress is rough: in our test on one face of a metal, it went from 0.8 to 1.9 N/m with the mesh and the thickness.", "The cut breaks 11.2 Rb–I (3.94 Å) bonds per nm², for the two new faces together.", "The slab is bare and stoichiometric. A learned potential (PET-OMat) chose its cut and starting positions, from which r²SCAN+rVV10 relaxed it. A reconstruction may have been missed, and no other thickness was tried.", "The values leave out spin–orbit coupling."], "caution": "Some of these results are doubtful; see the notes after them.", "structure": {"cell": {"a": 11.13}, "sites": [["Rb", "8c", 0.25, 0.25, 0.25], ["Pd", "4a", 0, 0, 0], ["I", "24e", 0.2423, 0, 0]], "relaxed_in": "r²SCAN+rVV10", "starting_structure": "a measured one from the Crystallography Open Database", "slab": {"atoms": 18, "thickness_A": 12.9, "surface_cell": {"a": 7.87, "b": 7.87, "gamma": 120.0}}}, "values": {"surface_energy_J_per_m2": 0.16, "work_function_eV": null, "tensile_surface_stress_averaged_over_directions_N_per_m": 0.1, "outer_atoms_move_out_from_slab_middle_A": {"I": 0.01, "Rb": -0.27}}, "ground_state": {"method": "r²SCAN+rVV10", "program": "dft", "energy_above_hull_meV_per_atom": 0, "magnetic_order": "none"}, "notes_on_the_results": {"notes": ["The crystal has next to no gap, but the slab has one of 0.20 eV, and its Fermi level is taken at the middle of that. So its levels are unreliable, and aren't given as values.", "The atoms of so soft a crystal can stay where the learned potential left them, with forces under the limit, so the outer atoms' moves are unsure.", "The remaining notes are on the crystal's structure and ground state.", "The ground state's bands, in r²SCAN+rVV10, touch or overlap only slightly, and that functional can close a real gap.", "Spin–orbit coupling takes the ground state's density of states at the Fermi level from 0.16 to 0.08 per eV per atom."]}, "run_times": {"this_property": ["The learned potential PET-OMat, first guess at the structure, which DFT may not use (9 atoms): 12 s on 4 vCPUs (AMD EPYC).", "The learned potential PET-OMat, screening and relaxations of candidate slabs, 3 runs (at most 112 atoms): from 28 s (1 face) to 7.6 min (7 faces) on 16 vCPUs, summing to 9.2 min.", "r²SCAN+rVV10 relaxation in a fixed cell, 3 runs (cell with vacuum): from 16 s (18 atoms, 25 k-points, 4 steps) to 52 s (27 atoms, 25 k-points, 5 steps) on 16 vCPUs (AMD EPYC), summing to 2.0 min.", "r²SCAN+rVV10 single point, 3 runs (cell with vacuum): from 16 s (18 atoms, 49 k-points) to 52 s (27 atoms, 49 k-points) on 16 vCPUs (AMD EPYC), summing to 1.9 min.", "r²SCAN+rVV10 single point, 3 runs (9 atoms): from 71 s (539 k-points) to 2.0 min (595 k-points) on 4 vCPUs (AMD EPYC), summing to 4.3 min.", "r²SCAN+rVV10 single point with band energies, 2 runs (cell with vacuum): 23 s (18 atoms, 49 k-points, bands at 7 k-points) and 60 s (27 atoms, 35 k-points, bands at 14 k-points) on 16 vCPUs (AMD EPYC).", "Together these used 4.2 vCPU-hours.", "These runs were for 3 cuts of its faces together."]}}